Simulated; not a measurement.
{"property": "XPS core-level shifts at a defect", "host": "hafnon, HfSiO₄", "formula": "HfSiO4", "space_group": "I4_1/amd", "defect": "Sb on a site of Hf", "symbol": "Sb_Hf(+1)", "charge": 1, "series": ["Core-level shifts of the host's atoms around a guest on a site of Hf in hafnon, HfSiO₄"], "method": "Every value is calculated by DFT, and not measured, in the plane-wave PAW program VASP 6.6.1. The cell has 180 sites, on a lattice from r²SCAN in our DFT code, with one mean-value k-point, a cutoff of 410 eV and the PAW files Hf_sv_GW, O, Sb_d_GW and Si_GW. The start is the lowest state of this charge in an earlier search of many sites, shapes and spins, in r²SCAN and HSE06. Its relaxation is in the meta-GGA r²SCAN, as a closed shell. That state's bonds, charges and core levels are used to choose at most three atoms, within 5.5 Å of the defect. On that structure, r²SCAN, the screened hybrid HSE06 and the GGA PBEsol give each one's binding energy as the difference of two total energies (ΔSCF), without and with a whole core hole. Its electron leaves the cell, the valence electrons relax, and the atoms and the other core electrons are held. The hole has no spin, and there is no spin–orbit coupling. Such an energy holds a constant of the PAW file, so only its shift is given, from a reference in the same supercell. Our own code aligns each cell with the perfect one by its far atoms' core levels, and takes out the potential of a charged defect's images, as Kumagai and Oba's point charges (Phys. Rev. B 89, 195205) in the crystal's calculated static permittivity. Bader charges are from critic2, with the smooth valence density summed in the whole density's basins, so they can differ from all-electron ones. The warm-ups start from neutral atoms' density, which in a charged cell draws a harmless warning from VASP's mixer (BRMIX).", "definitions": "A positive shift is to a higher binding energy. It's that between two peaks of one sample, with one Fermi level, in the limit of few defects. A defect that moves the Fermi level also moves all the peaks together, which isn't counted. A charged defect's own potential is counted, with no screening by free carriers or by a nearby defect of the other sign. The initial-state part is from the Kohn–Sham core level in the ground state, and the screening part is the rest, which is negative where the electrons screen the hole better than at the reference. The final state is the one that an SCF with a closed shell reached, and there are no satellites, widths or intensities. Few atoms lie beside a dilute defect, so a shift doesn't show that its peak could be seen. A small v is a vacancy.", "lab_check": "This method missed its lab check, whose mark was a mean miss of 25%. On 36 shifts of a host's atom with one or two known bonds changed, r²SCAN's mean miss was 0.63 eV, or 56% of the measured shifts' mean size (59% in HSE06 and 52% in PBEsol). Of the 34 that were measured at 0.3 eV or more, it gave 33 the right sign and 1 almost no shift, but it gave the smaller shift of Si–H in silicon the wrong sign. All are lines of O, C, Si, Ge or As, so no metal's line was checked, and none was measured at a lone defect in a bulk crystal. They are of the same bond at a surface, at an interface or in a film, where its strain, screening and charge differ. Our shift was too large in 13 of the 14 where our defect was charged (mostly O–H), and too small in 15 of the 22 where it was neutral. On 6 shifts between two forms of a guest, mostly in heavily doped or implanted samples, r²SCAN's mean miss was 2.55 eV (89%), with every sign right. Most of that miss is from two shifts in SiO₂ between forms of opposite charge, which it made about 2.5 times too large.", "known_error": "In our tests in r²SCAN, a cell about twice as large moved 35 shifts at 16 charged defects by a mean 0.02 eV (1.5% of their mean size) and at most 0.08, and 12 shifts at 6 neutral ones by a mean 0.04 eV (6%) and at most 0.15, at a deep defect in silicon. A cutoff of 600 eV with harder PAW files for the light elements moved 20 shifts by a mean 0.01 eV (0.7%). Like atoms' core levels in the perfect cells differ by up to 0.04 eV, and mostly by under 0.01, so a shift of under 0.1 eV means little. Searching 47 defects again, with three times the random moves, found a state that was over 0.1 eV lower at 5 of their 154 stable charges (3%), all in oxides.", "notes": ["Sb's own line isn't given, as this defect is the reference for Sb's other forms in this crystal.", "In our tests on a few gas molecules, the frozen core of this PAW file for Si made Si 2p shifts about 10% larger than all-electron ΔSCF's in PySCF with bonds to F or Cl, and about 20% with bonds to O.", "In our tests on a few gas molecules, this PAW file for Hf, with its frozen core, made Hf 4f shifts from the HfO₂ molecule's line about 0.3 eV (19%) larger than all-electron ΔSCF's in PySCF."], "lines": [{"line": "O 1s", "atom": "O4", "which": "the O whose bonds the defect changes most, or one of several such, which is on or near a site of its own, 2.0 Å from the nearest part of the defect", "neighbours_in_r²SCAN": "1 Si at 1.66 Å, 1 Sb at 2.05 Å and 1 Hf at 2.31 Å", "Bader_charge_in_r²SCAN_e": -1.44, "against": "the line of O in the perfect crystal", "shift_eV": {"r²SCAN": 0.82, "HSE06": 0.84, "PBEsol": 0.77}, "agreement_between_methods": "The three methods agree on the sign. They span 0.07 eV, or 9% of their mean size.", "parts_in_r²SCAN_eV": {"initial_state": 1.06, "screening": -0.24}, "alignment_and_images_included_in_r²SCAN_eV": 0.26, "reference_sites_in_r²SCAN": [{"neighbours": "1 Si at 1.62 Å and 2 Hf at 2.12 to 2.26 Å", "Bader_charge_e": -1.48}]}, {"line": "Si 2p", "atom": "Si14", "which": "of the Si at and around the defect, the one with the largest initial-state shift, which is on or near a site of its own, 3.6 Å from the nearest part of the defect", "neighbours_in_r²SCAN": "4 O at 1.62 to 1.66 Å", "Bader_charge_in_r²SCAN_e": 3.19, "against": "the line of Si in the perfect crystal", "shift_eV": {"r²SCAN": 0.49, "HSE06": 0.5, "PBEsol": 0.46}, "agreement_between_methods": "The three methods agree on the sign. They span 0.04 eV, or 8% of their mean size.", "parts_in_r²SCAN_eV": {"initial_state": 0.52, "screening": -0.03}, "alignment_and_images_included_in_r²SCAN_eV": 0.25, "reference_sites_in_r²SCAN": [{"neighbours": "4 O at 1.62 Å", "Bader_charge_e": 3.19}]}, {"line": "Hf 4f", "atom": "Hf16", "which": "of the Hf at and around the defect, the one with the largest initial-state shift, which is on or near a site of its own, 3.6 Å from the nearest part of the defect", "neighbours_in_r²SCAN": "8 O at 2.10 to 2.31 Å", "Bader_charge_in_r²SCAN_e": 2.74, "against": "the line of Hf in the perfect crystal", "shift_eV": {"r²SCAN": 0.27, "HSE06": 0.28, "PBEsol": 0.26}, "agreement_between_methods": "The three methods agree on the sign. They span 0.02 eV, or 7% of their mean size.", "parts_in_r²SCAN_eV": {"initial_state": 0.28, "screening": -0.01}, "alignment_and_images_included_in_r²SCAN_eV": 0.25, "reference_sites_in_r²SCAN": [{"neighbours": "8 O at 2.12 to 2.26 Å", "Bader_charge_e": 2.74}]}], "structure_in_r²SCAN": {"shape": "One Sb lies on an 8-fold site of Hf, with 8 O at 2.05 to 2.22 Å.", "largest_force_eV_per_Å": 0.03, "triplet_above_the_closed_shell_at_this_structure_and_k_point_eV": 3.61, "nearest_and_most_shifted_atoms": {"columns": "atom, x, y and z (Å from the defect's middle), Bader charge (e), and initial-state shift (eV; Hf 4f, O 1s and Si 2p) from its own site in the perfect crystal, or for one of the defect's own atoms from its reference", "rows": ["Sb1 0.000 0.000 0.000 +3.12 –", "O2 2.008 -0.001 0.397 -1.44 +1.06", "O3 -2.008 0.000 0.397 -1.44 +1.06", "O4 -0.001 -2.007 -0.398 -1.44 +1.06", "O5 0.001 2.008 -0.399 -1.44 +1.06", "O6 0.000 1.196 1.872 -1.46 +0.72", "O7 0.001 -1.197 1.873 -1.46 +0.72", "O8 -1.197 -0.001 -1.874 -1.46 +0.72", "O9 1.197 0.001 -1.874 -1.46 +0.72", "Si10 0.000 0.000 2.992 +3.18 +0.49", "Si11 0.000 0.000 -2.992 +3.18 +0.48", "Si12 3.245 -0.001 1.498 +3.19 +0.52", "Si13 -3.245 0.000 1.498 +3.19 +0.52", "Si14 -0.001 -3.244 -1.500 +3.19 +0.52", "Si15 0.000 3.245 -1.500 +3.19 +0.52", "Hf16 -0.001 3.309 1.513 +2.74 +0.28"]}, "primitive_cell_Å": ["3.2906 3.2906 2.9854", "-3.2906 -3.2906 2.9854", "3.2906 -3.2906 -2.9854"], "supercell_matrix": [[3, 1, 1], [-1, 0, 2], [-2, -3, -2]], "nearest_image_Å": 13.7}, "run_times": ["r²SCAN relaxation in VASP, with core levels and a triplet's single point (180 atoms): 1,631 s on 16 vCPUs (AMD EPYC).", "r²SCAN relaxation of the perfect cell in VASP, with core levels (180 atoms): 632 s on 16 vCPUs (AMD EPYC).", "r²SCAN single point in VASP, and its Bader charges in critic2, 2 runs (180 atoms): 389 to 580 s each on 16 vCPUs (AMD EPYC, Intel Xeon).", "r²SCAN single points without a core hole and with each, in VASP, from a semilocal warm-up, 4 runs (180 atoms): 908 to 2,585 s each on 16 vCPUs (AMD EPYC).", "HSE06 single point without a core hole, in VASP, from a semilocal warm-up, 2 runs (180 atoms): 2,858 to 3,656 s each on 16 vCPUs (AMD EPYC).", "HSE06 single point with a core hole, in VASP, from a semilocal warm-up, 6 runs (180 atoms): 2,060 to 3,031 s each on 16 vCPUs (AMD EPYC).", "PBEsol single points without a core hole and with each, in VASP, from a semilocal warm-up, 4 runs (180 atoms): 298 to 914 s each on 16 vCPUs (AMD EPYC, Intel Xeon).", "PBEsol single point without a core hole, in VASP, from a semilocal warm-up (180 atoms): 259 s on 16 vCPUs (AMD EPYC)."]}